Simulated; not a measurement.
{"formula": "K2CdP2O7", "space_group": "C2/c", "property": "infrared spectrum", "method": {"name": "r²SCAN, from the harmonic vibrations at Γ and the Born charges", "program": "dft", "known_error": "In our tests of r²SCAN on 200 measured infrared and Raman lines of 41 crystals, half of the frequencies were within 1.6% and nine in ten within 7%, soft ones worst, but no intensity was compared with a measurement."}, "notes": ["By symmetry, the optical modes are 16Ag + 17Bg, seen in Raman spectra alone; and 18Au + 18Bu, seen in infrared spectra alone.", "Only a few kinds of bond are examined in naming a mode's motion, so it may also stretch others.", "The lines are at their harmonic, transverse frequencies. Stability away from Γ wasn't calculated. Intensities are areas, averaged over directions and for a mole of the formula as it's written. A relative one has the largest as 100, and is null where symmetry forbids the line. Brackets give the direction of the field that is absorbed. Only the main shares of the kinetic energy are given.", "The remaining notes are on the crystal's structure and ground state.", "The gap in r²SCAN is typically 20 to 30% too narrow, by our tests."], "caution": "Some of these results are doubtful; see the notes after them.", "structure": {"cell": {"a": 9.766, "b": 5.56, "c": 12.806, "beta": 106.88}, "sites": [["K", "8f", 0.1497, 0.2073, 0.668], ["Cd", "4c", 0.25, 0.25, 0], ["P", "8f", 0.027, 0.2828, 0.3699], ["O", "4e", 0, 0.1554, 0.25], ["O", "8f", 0.1048, 0.4818, 0.8654], ["O", "8f", 0.1123, 0.0957, 0.4467], ["O", "8f", 0.1241, 0.3219, 0.1215]], "relaxed_in": "r²SCAN", "starting_structure": "a measured one from the Crystallography Open Database"}, "values": {"infrared_active_lines": 36, "strongest_line_cm-1": 1087, "its_intensity_km_per_mol": 1482, "total_intensity_km_per_mol": 6769, "highest_polar_longitudinal_frequency_cm-1": 1228, "lines": [{"frequency_cm-1": 53, "symmetry": "Bu (⊥ b)", "relative_intensity": 0, "raman_active": false, "kinetic_energy": "Cd 44%, O 34%"}, {"frequency_cm-1": 57, "symmetry": "Au (∥ b)", "relative_intensity": 0, "raman_active": false, "kinetic_energy": "O 36%, Cd 35%, K 16%"}, {"frequency_cm-1": 69, "symmetry": "Bg", "relative_intensity": null, "raman_active": true, "kinetic_energy": "O 52%, K 41%"}, {"frequency_cm-1": 84, "symmetry": "Ag", "relative_intensity": null, "raman_active": true, "kinetic_energy": "K 45%, O 39%, P 16%"}, {"frequency_cm-1": 91, "symmetry": "Bg", "relative_intensity": null, "raman_active": true, "kinetic_energy": "K 56%, O 31%"}, {"frequency_cm-1": 97, "symmetry": "Ag", "relative_intensity": null, "raman_active": true, "kinetic_energy": "K 45%, O 41%"}, {"frequency_cm-1": 102, "symmetry": "Bu (⊥ b)", "relative_intensity": 7, "raman_active": false, "kinetic_energy": "K 50%, O 38%"}, {"frequency_cm-1": 104, "symmetry": "Bg", "relative_intensity": null, "raman_active": true, "kinetic_energy": "O 61%, K 26%"}, {"frequency_cm-1": 106, "symmetry": "Au (∥ b)", "relative_intensity": 0, "raman_active": false, "kinetic_energy": "K 42%, Cd 38%, O 18%"}, {"frequency_cm-1": 107, "symmetry": "Ag", "relative_intensity": null, "raman_active": true, "kinetic_energy": "K 89%"}, {"frequency_cm-1": 108, "symmetry": "Bu (⊥ b)", "relative_intensity": 4, "raman_active": false, "kinetic_energy": "O 48%, K 45%"}, {"frequency_cm-1": 110, "symmetry": "Au (∥ b)", "relative_intensity": 0, "raman_active": false, "kinetic_energy": "K 61%, O 30%"}, {"frequency_cm-1": 120, "symmetry": "Bu (⊥ b)", "relative_intensity": 4, "raman_active": false, "kinetic_energy": "O 52%, Cd 29%, K 16%"}, {"frequency_cm-1": 120, "symmetry": "Au (∥ b)", "relative_intensity": 1, "raman_active": false, "kinetic_energy": "Cd 51%, O 39%"}, {"frequency_cm-1": 122, "symmetry": "Bg", "relative_intensity": null, "raman_active": true, "kinetic_energy": "K 49%, O 45%"}, {"frequency_cm-1": 136, "symmetry": "Au (∥ b)", "relative_intensity": 0, "raman_active": false, "kinetic_energy": "K 54%, Cd 43%"}, {"frequency_cm-1": 137, "symmetry": "Bu (⊥ b)", "relative_intensity": 0, "raman_active": false, "kinetic_energy": "K 36%, Cd 33%, O 28%"}, {"frequency_cm-1": 141, "symmetry": "Au (∥ b)", "relative_intensity": 2, "raman_active": false, "kinetic_energy": "Cd 55%, K 36%"}, {"frequency_cm-1": 142, "symmetry": "Ag", "relative_intensity": null, "raman_active": true, "kinetic_energy": "K 50%, O 41%"}, {"frequency_cm-1": 145, "symmetry": "Bg", "relative_intensity": null, "raman_active": true, "kinetic_energy": "O 62%, K 25%"}, {"frequency_cm-1": 151, "symmetry": "Bu (⊥ b)", "relative_intensity": 3, "raman_active": false, "kinetic_energy": "Cd 40%, O 36%, K 21%"}, {"frequency_cm-1": 164, "symmetry": "Bg", "relative_intensity": null, "raman_active": true, "kinetic_energy": "K 52%, O 29%, P 18%"}, {"frequency_cm-1": 165, "symmetry": "Au (∥ b)", "relative_intensity": 2, "raman_active": false, "kinetic_energy": "O 61%, K 26%"}, {"frequency_cm-1": 167, "symmetry": "Bu (⊥ b)", "relative_intensity": 7, "raman_active": false, "kinetic_energy": "Cd 49%, O 29%"}, {"frequency_cm-1": 168, "symmetry": "Ag", "relative_intensity": null, "raman_active": true, "kinetic_energy": "O 65%, K 30%", "motion": "bends P₂O₇ groups"}, {"frequency_cm-1": 178, "symmetry": "Bg", "relative_intensity": null, "raman_active": true, "kinetic_energy": "O 64%, K 27%"}, {"frequency_cm-1": 187, "symmetry": "Bu (⊥ b)", "relative_intensity": 8, "raman_active": false, "kinetic_energy": "K 48%, O 33%"}, {"frequency_cm-1": 201, "symmetry": "Au (∥ b)", "relative_intensity": 16, "raman_active": false, "kinetic_energy": "O 47%, K 37%"}, {"frequency_cm-1": 201, "symmetry": "Ag", "relative_intensity": null, "raman_active": true, "kinetic_energy": "O 53%, K 39%"}, {"frequency_cm-1": 212, "symmetry": "Bu (⊥ b)", "relative_intensity": 7, "raman_active": false, "kinetic_energy": "O 56%, Cd 20%, K 16%"}, {"frequency_cm-1": 217, "symmetry": "Bg", "relative_intensity": null, "raman_active": true, "kinetic_energy": "O 59%, K 23%, P 19%"}, {"frequency_cm-1": 247, "symmetry": "Au (∥ b)", "relative_intensity": 0, "raman_active": false, "kinetic_energy": "O 76%, Cd 18%", "motion": "bends P₂O₇ groups"}, {"frequency_cm-1": 258, "symmetry": "Ag", "relative_intensity": null, "raman_active": true, "kinetic_energy": "O 92%", "motion": "bends P₂O₇ groups"}, {"frequency_cm-1": 332, "symmetry": "Ag", "relative_intensity": null, "raman_active": true, "kinetic_energy": "O 80%, P 20%", "motion": "bends P₂O₇ groups"}, {"frequency_cm-1": 339, "symmetry": "Au (∥ b)", "relative_intensity": 0, "raman_active": false, "kinetic_energy": "O 75%, P 21%", "motion": "bends P₂O₇ groups"}, {"frequency_cm-1": 343, "symmetry": "Bg", "relative_intensity": null, "raman_active": true, "kinetic_energy": "O 91%", "motion": "bends P₂O₇ groups"}, {"frequency_cm-1": 346, "symmetry": "Bu (⊥ b)", "relative_intensity": 0, "raman_active": false, "kinetic_energy": "O 92%", "motion": "bends P₂O₇ groups"}, {"frequency_cm-1": 352, "symmetry": "Ag", "relative_intensity": null, "raman_active": true, "kinetic_energy": "O 92%", "motion": "bends P₂O₇ groups"}, {"frequency_cm-1": 365, "symmetry": "Au (∥ b)", "relative_intensity": 0, "raman_active": false, "kinetic_energy": "O 93%", "motion": "bends P₂O₇ groups"}, {"frequency_cm-1": 404, "symmetry": "Bu (⊥ b)", "relative_intensity": 3, "raman_active": false, "kinetic_energy": "O 98%", "motion": "bends P₂O₇ groups"}, {"frequency_cm-1": 414, "symmetry": "Bg", "relative_intensity": null, "raman_active": true, "kinetic_energy": "O 99%", "motion": "bends P₂O₇ groups"}, {"frequency_cm-1": 453, "symmetry": "Au (∥ b)", "relative_intensity": 4, "raman_active": false, "kinetic_energy": "O 91%", "motion": "bends P₂O₇ groups"}, {"frequency_cm-1": 458, "symmetry": "Ag", "relative_intensity": null, "raman_active": true, "kinetic_energy": "O 94%", "motion": "bends P₂O₇ groups"}, {"frequency_cm-1": 498, "symmetry": "Au (∥ b)", "relative_intensity": 0, "raman_active": false, "kinetic_energy": "O 69%, P 30%", "motion": "bends P₂O₇ groups"}, {"frequency_cm-1": 503, "symmetry": "Bu (⊥ b)", "relative_intensity": 39, "raman_active": false, "kinetic_energy": "P 50%, O 50%", "motion": "bends P₂O₇ groups"}, {"frequency_cm-1": 504, "symmetry": "Ag", "relative_intensity": null, "raman_active": true, "kinetic_energy": "O 73%, P 27%", "motion": "bends P₂O₇ groups"}, {"frequency_cm-1": 512, "symmetry": "Bg", "relative_intensity": null, "raman_active": true, "kinetic_energy": "O 75%, P 25%", "motion": "bends P₂O₇ groups"}, {"frequency_cm-1": 514, "symmetry": "Bu (⊥ b)", "relative_intensity": 8, "raman_active": false, "kinetic_energy": "O 75%, P 24%", "motion": "bends P₂O₇ groups"}, {"frequency_cm-1": 551, "symmetry": "Bg", "relative_intensity": null, "raman_active": true, "kinetic_energy": "O 73%, P 27%", "motion": "bends P₂O₇ groups"}, {"frequency_cm-1": 556, "symmetry": "Bu (⊥ b)", "relative_intensity": 7, "raman_active": false, "kinetic_energy": "O 76%, P 23%", "motion": "bends P₂O₇ groups"}, {"frequency_cm-1": 565, "symmetry": "Bg", "relative_intensity": null, "raman_active": true, "kinetic_energy": "O 74%, P 26%", "motion": "bends P₂O₇ groups"}, {"frequency_cm-1": 609, "symmetry": "Ag", "relative_intensity": null, "raman_active": true, "kinetic_energy": "O 76%, P 23%", "motion": "bends P₂O₇ groups"}, {"frequency_cm-1": 615, "symmetry": "Au (∥ b)", "relative_intensity": 1, "raman_active": false, "kinetic_energy": "O 77%, P 23%", "motion": "bends P₂O₇ groups"}, {"frequency_cm-1": 709, "symmetry": "Au (∥ b)", "relative_intensity": 9, "raman_active": false, "kinetic_energy": "O 52%, P 48%", "motion": "stretches P–O symmetrically"}, {"frequency_cm-1": 710, "symmetry": "Ag", "relative_intensity": null, "raman_active": true, "kinetic_energy": "O 51%, P 49%", "motion": "stretches P–O symmetrically"}, {"frequency_cm-1": 864, "symmetry": "Bu (⊥ b)", "relative_intensity": 83, "raman_active": false, "kinetic_energy": "O 83%, P 17%", "motion": "stretches P–O antisymmetrically"}, {"frequency_cm-1": 946, "symmetry": "Bg", "relative_intensity": null, "raman_active": true, "kinetic_energy": "O 78%, P 21%", "motion": "stretches P–O antisymmetrically"}, {"frequency_cm-1": 984, "symmetry": "Bu (⊥ b)", "relative_intensity": 1, "raman_active": false, "kinetic_energy": "O 98%", "motion": "stretches P–O"}, {"frequency_cm-1": 993, "symmetry": "Bg", "relative_intensity": null, "raman_active": true, "kinetic_energy": "O 95%", "motion": "stretches P–O symmetrically"}, {"frequency_cm-1": 1021, "symmetry": "Au (∥ b)", "relative_intensity": 12, "raman_active": false, "kinetic_energy": "O 82%, P 18%", "motion": "stretches P–O symmetrically"}, {"frequency_cm-1": 1026, "symmetry": "Ag", "relative_intensity": null, "raman_active": true, "kinetic_energy": "O 83%, P 17%", "motion": "stretches P–O symmetrically"}, {"frequency_cm-1": 1067, "symmetry": "Ag", "relative_intensity": null, "raman_active": true, "kinetic_energy": "O 55%, P 45%", "motion": "stretches P–O antisymmetrically"}, {"frequency_cm-1": 1068, "symmetry": "Bg", "relative_intensity": null, "raman_active": true, "kinetic_energy": "O 55%, P 45%", "motion": "stretches P–O antisymmetrically"}, {"frequency_cm-1": 1086, "symmetry": "Au (∥ b)", "relative_intensity": 15, "raman_active": false, "kinetic_energy": "O 55%, P 45%", "motion": "stretches P–O antisymmetrically"}, {"frequency_cm-1": 1087, "symmetry": "Bu (⊥ b)", "relative_intensity": 100, "raman_active": false, "kinetic_energy": "O 55%, P 45%", "motion": "stretches P–O antisymmetrically"}, {"frequency_cm-1": 1141, "symmetry": "Bu (⊥ b)", "relative_intensity": 32, "raman_active": false, "kinetic_energy": "O 58%, P 42%", "motion": "stretches P–O antisymmetrically"}, {"frequency_cm-1": 1143, "symmetry": "Bg", "relative_intensity": null, "raman_active": true, "kinetic_energy": "O 56%, P 44%", "motion": "stretches P–O antisymmetrically"}, {"frequency_cm-1": 1146, "symmetry": "Ag", "relative_intensity": null, "raman_active": true, "kinetic_energy": "O 55%, P 45%", "motion": "stretches P–O antisymmetrically"}, {"frequency_cm-1": 1160, "symmetry": "Au (∥ b)", "relative_intensity": 79, "raman_active": false, "kinetic_energy": "O 57%, P 43%", "motion": "stretches P–O antisymmetrically"}]}, "ground_state": {"method": "r²SCAN", "program": "dft", "energy_above_hull_meV_per_atom": 0, "magnetic_order": "none"}, "notes_on_the_results": {"notes": ["The second strongest line, at 864 cm⁻¹, is 83% as strong as the strongest, so a small error could make them change places.", "The Born charges, as means over directions and each element's atoms, are 1.20 for K, 2.56 for Cd, 3.38 for P and −1.67 for O. A line's dipole needn't follow from the mean Born charges, since their principal values run from −3.30 to −1.03 for O."]}, "run_times": {"this_property": ["r²SCAN DFPT Γ-point phonons, permittivity and Born charges with their ground state (24 atoms, 32 k-points, further k-points of its own for the field's response): 36 s on 16 vCPUs (AMD EPYC)."]}}